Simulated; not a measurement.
{"formula": "Sc2CoAl4Ge2", "space_group": "I4/mmm", "property": "phonon-limited electrical resistivity", "method": {"name": "Harmonic phonons and their coupling to the electrons by linear response in r²SCAN, without spin–orbit coupling, and then the Boltzmann equation, whose result our own script scales to the converged plasma energy", "program": "dft", "known_error": "In our tests it gave 0.35 to 1.6 times the measured resistivities of 37 compounds, and typically 0.85 times."}, "notes": ["The mesh of phonons stands for a supercell 12 Å wide. The electrons' smearing of 0.4 eV, with which the phonons were calculated, can hide a weak charge-density wave. For the sums over the Fermi surface, the phonons and their coupling were interpolated onto a much denser mesh.", "The resistivity that is given without an axis is the inverse of the conductivity's mean over directions, the mean free path is a mean too, and the plasma energy a root mean square.", "In our tests on 20 superconductors, λ in r²SCAN was typically 1.5 times the value inferred from experiment."], "structure": {"cell": {"a": 4.014, "c": 18.774}, "sites": [["Sc", "4e", 0, 0, 0.1841], ["Co", "2a", 0, 0, 0], ["Al", "8g", 0, 0.5, 0.0683], ["Ge", "4e", 0, 0, 0.3306]], "relaxed_in": "r²SCAN", "starting_structure": "a calculated one, made by putting other elements into a structure from the Materials Project or the Crystallography Open Database and relaxing it with the learned potential PET-OMat"}, "values": {"resistivity_300K_microohm_cm": 23, "resistivity_by_axis_300K_microohm_cm": {"a": 18, "c": 58}, "resistivity_rise_300K_percent_per_K": 0.38, "resistivity_77K_microohm_cm": 2.6, "resistivity_of_8nm_wire_along_best_of_three_axes_300K_microohm_cm": 36, "current_weighted_mean_free_path_300K_nm": 13, "drude_lifetime_300K_fs": 23, "electronic_thermal_conductivity_by_wiedemann_franz_300K_W_per_m_K": 32, "plasma_energy_eV": 3.0, "plasma_energy_by_axis_eV": {"a": 3.5, "c": 1.9}, "root_mean_square_fermi_speed_1e6_m_per_s": 0.52, "states_of_both_spins_at_fermi_level_per_eV_per_atom": 0.22, "electron_phonon_coupling_lambda": 0.18, "transport_electron_phonon_coupling": 0.2, "phonon_energy_below_which_half_of_the_transport_coupling_lies_meV": 23, "phonon_energy_below_which_half_of_the_resistivity_at_77K_lies_meV": 20}, "ground_state": {"method": "r²SCAN", "program": "dft", "energy_above_hull_meV_per_atom": 0, "magnetic_order": "none"}, "notes_on_the_results": {"notes": ["In μΩ cm, the resistivity is 1207 times the transport coupling, λ_tr, over the square of the plasma energy in eV, times 0.93 for how fully 300 K excites the phonons, and times 0.97 for the rest: the current favours the states that scatter least, and the bands change within kT of the Fermi level. The rise with temperature and the value at 77 K are by Ziman's formula, which at 77 K lay 10 to 80% above the full Boltzmann equation in our tests.", "The wire is a square one along a, the best of three directions at right angles, whose walls scatter every electron diffusely. Wires in other directions may differ: in our two tests on cubic metals, they gave up to 7% more in NiAl, and about twice as much in ReO₃.", "The mean free path isn't scaled to the converged plasma energy, and its convergence with the mesh for the Fermi surface wasn't checked. With an eighth of the points on the mesh for the Fermi surface, the resistivity comes out 1% lower, and the wire's differs by under 1%. The full mesh's density of states is within 3% of the converged one. The phonons' own mesh wasn't refined. The phonons were calculated directly at none of the wavevectors that would double the primitive cell, so an instability there could be missed."]}, "run_times": {"this_property": ["r²SCAN single point, 2 runs (9 atoms): 5 s (64 k-points) and 16 s (576 k-points) on 4 vCPUs (Intel Xeon).", "r²SCAN relaxation (9 atoms, 243 k-points, 4 steps): 15 s on 4 vCPUs (Intel Xeon).", "r²SCAN DFPT electron–phonon coupling with its ground state, Boltzmann resistivity and Eliashberg equations (9 atoms, 243 k-points, 9-point q-mesh, 4,608-point fine k- and q-mesh): 13 min on 60 vCPUs (AMD EPYC).", "Together these used 14 vCPU-hours."]}}